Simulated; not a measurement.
{"formula": "La2IrZn2", "space_group": "C2/m", "property": "electric field gradients and quadrupole couplings", "method": {"name": "r²SCAN", "program": "dft", "known_error": "These runs use's own PAW data, which differ from the ground state's."}, "notes": ["The gradients are for atoms at rest. Vzz is the tensor's principal value of largest size. A coupling is the size of eQVzz/h, for the isotope's tabulated quadrupole moment Q (Stone, IAEA, INDC(NDS)-0833, 2021). A site's number counts its element's sites in the structure's order.", "Spin–orbit coupling is left out, which can move the gradients at and beside Ir. In our tests it moved some heavy elements' by next to nothing, and Bi's in Bi₂Se₃ by over half."], "caution": "Some of these results are doubtful; see the notes after them.", "structure": {"cell": {"a": 11.035, "b": 4.079, "c": 11.304, "beta": 110.78}, "sites": [["La", "4i", 0.0031, 0, 0.3428], ["La", "4i", 0.1941, 0, 0.1272], ["Ir", "4i", 0.3057, 0, 0.687], ["Zn", "4i", 0.3164, 0, 0.4498], ["Zn", "4i", 0.4787, 0, 0.1087]], "relaxed_in": "r²SCAN", "starting_structure": "a calculated one from the Alexandria database"}, "values": {"sites": {"La1": {"Vzz_1e21_V_per_m2": 11.5, "asymmetry": 0.37, "isotope": "139La", "quadrupole_coupling_size_MHz": 57.4, "highest_NQR_line_MHz": 12.1}, "La2": {"Vzz_1e21_V_per_m2": 3.99, "asymmetry": 0.9, "isotope": "139La", "quadrupole_coupling_size_MHz": 19.9, "highest_NQR_line_MHz": 3.89}, "Ir": {"Vzz_1e21_V_per_m2": -25.2, "asymmetry": 0.22, "Vzz_axis": "towards a neighbouring Zn", "isotope": "191Ir", "quadrupole_coupling_size_MHz": 497, "highest_NQR_line_MHz": 250}, "Zn1": {"Vzz_1e21_V_per_m2": 2.75, "asymmetry": 0.25, "isotope": "67Zn", "quadrupole_coupling_size_MHz": 8.11, "highest_NQR_line_MHz": 2.4}, "Zn2": {"Vzz_1e21_V_per_m2": -6.62, "asymmetry": 0.34, "isotope": "67Zn", "quadrupole_coupling_size_MHz": 19.5, "highest_NQR_line_MHz": 5.73}}}, "ground_state": {"method": "r²SCAN", "program": "dft", "energy_above_hull_meV_per_atom": 24, "magnetic_order": "none"}, "notes_on_the_results": {"notes": ["By Löwdin's projections in the DFT code, Ir's d orbitals hold 8.28 electrons, and dxy + dx²−y² − (dxz + dyz)/2 − dz² is +0.01, with z along the axis of Vzz. These counts move charge from anions to cations, so they compare only between sites with like neighbours, and to about 0.03 electron. A positive imbalance makes Vzz more positive, but uneven p orbitals, which aren't counted, often outweigh it.", "The gradient at Ir is less sure than the known error says.", "At La1, La2, Zn1 and Zn2, a coarser mesh of k-points may change the gradient by up to a quarter, or by 0.04 × 10²¹ V/m² where it is small.", "Where the asymmetry is near 1, Vzz's sign and axis say little.", "The remaining notes are on the crystal's structure and ground state.", "Another structure of this formula, one from Alexandria in space group C2/m too but with its atoms arranged differently, lies 12 meV per atom below the crystal."]}, "run_times": {"this_property": ["r²SCAN single point with electric field gradients (10 atoms, 1,800 k-points): 2.2 min on 16 vCPUs (Intel Xeon).", "r²SCAN single point with electric field gradients on a coarser k-mesh as a check (10 atoms, 864 k-points): 3.7 min on 4 vCPUs (Intel Xeon).", "r²SCAN single point (10 atoms, 400 k-points): 21 s on 16 vCPUs (AMD EPYC).", "Together these used 55 vCPU-minutes."]}}